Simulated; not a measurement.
{"formula": "CaZr2TeO8", "space_group": "Cmmm", "property": "point defect", "of": {"defect": "Ho on Ca's site"}, "method": {"name": "HSE06 supercell at one k-point, with the atoms held where r²SCAN left them after a search in PBEsol, and corrected for its size, with the 4f electrons of Ho held in the core, as many as Ho³⁺ has", "program": "VASP 6.6.1, with our DFT code for the band gap and the permittivities, and pydefect 0.10.1 for the correction", "known_error": "This sort of defect wasn't checked systematically, but donors' levels deeper than 0.1 eV were 0.3 eV from measured ones on average, and anion vacancies' 0.5 eV; any level at which the 4f shell of Ho gains or loses an electron is missing, and so is any charge that needs one."}, "notes": ["Charges from +1 to −1 were calculated, in a supercell of 48 atoms whose images lie 9.5 Å apart. There, at one mean-value k-point, away from Γ, VASP relaxed eleven defect structures with PBEsol, and then, with r²SCAN, the best at each charge that the defect held. A relaxation stops, often at its first step in the second functional, once it is predicted to gain under 4 meV more in the first or 8 meV in the second, and that gain is counted. One that runs out of steps may have up to 50 meV left. The size correction (after Kumagai and Oba) uses a static permittivity of 15.9 to 19.2 by axis.", "VASP then ran HSE06 on four of the defect's structures and on the perfect cell, with the atoms held. Those are the states that were stable in r²SCAN or might become so, and the hybrid hasn't tested any other charge. The valence-band top is the perfect cell's highest level, moved by r²SCAN's step from its k-point to the true top, and the gap of 3.9 eV is HSE06's by our DFT code. These values leave out spin–orbit coupling, which hardly changes the ground state's gap.", "The 4f electrons of Ho are held in the core, so any band edge, level or trapping that they would bring is left out.", "This Ho has its usual valence at a charge of +1, so at −1 the last electrons may be trapped on the host's atoms beside it. Only the nearest neighbours are listed, so longer bonds may be left out.", "The remaining notes are on the crystal's structure and ground state.", "The gap in r²SCAN is typically 20 to 30% too narrow, by our tests."], "caution": "Some of these results are doubtful; see the notes after them.", "structure": {"cell": {"a": 6.759, "b": 6.889, "c": 6.605}, "sites": [["Ca", "2a", 0, 0, 0], ["Zr", "4l", 0, 0.5, 0.2442], ["Te", "2d", 0, 0, 0.5], ["O", "4i", 0, 0.3204, 0], ["O", "4j", 0, 0.285, 0.5], ["O", "8o", 0.195, 0, 0.2894]], "relaxed_in": "r²SCAN", "starting_structure": "a calculated one from the Alexandria database"}, "values": {"host_band_gap_eV": 3.94, "stable_charges": null, "transition_levels": [{"charges": "+1/-1", "above_valence_band_eV": null, "below_conduction_band_eV": null}]}, "ground_state": {"method": "r²SCAN", "program": "our DFT code", "energy_above_hull_meV_per_atom": 63, "magnetic_order": "none"}, "notes_on_the_results": {"notes": ["As the Fermi level rises through the gap, the defect's charge seems to go from +1 to −1. (+1/−1) isn't settled: at a charge of 0, the study in r²SCAN, with self-interaction taken out, traps its electron, and the hybrid binds it less than that study does, and by under 0.6 eV if at all, on a structure from that study. Whatever that state's energy, the charges +1 and −1 cross 3.05 eV above the valence-band top and 0.89 eV below the conduction-band bottom, so the donor level is at least that deep. The charge of −1 may not be stable at all, since the state at a charge of 0 may lie lower.", "Counting from the valence-band top, the study from r²SCAN's energies, in the same gap, has (+1/0) at 3.00 eV; (0/−1) unsettled at 3.30 eV. That study's energy at a charge of 0 isn't plain r²SCAN's, whose self-interaction tends to spread a carrier. The trapped electron's energy is taken from its orbital, as calculated in the same structure without that carrier. Not all of that study's levels are settled.", "At a charge of +1, it has 6 O at 2.18 to 2.28 Å, where Ca had 6 O at 2.21 to 2.32 Å. At a charge of −1, it has 6 O at 2.15 to 2.30 Å, where Ca had 6 O at 2.21 to 2.32 Å.", "With self-interaction taken out, the study in r²SCAN traps an electron 0.94 eV from the conduction-band bottom, at a charge of 0. Methods can differ by half an eV or more on such a carrier, even on one structure.", "These further numbers aren't settled. A state at a charge of 0 isn't counted, since a carrier is bound less than in r²SCAN with its self-interaction taken out. If it is counted, then by HSE06's own states, at +1, 0 and −1, the metastable (+1/0) lies 0.55 eV below the conduction-band bottom.", "HSE06 often makes so wide a gap too narrow, by a few tenths of an eV or, in the widest, by over 2 eV, so levels may lie further from one edge or both than is given, and one just inside the true gap may be missed."]}, "run_times": {"this_property": ["Our DFT code, r²SCAN single point (12 atoms, 72 k-points): 8 s on 4 vCPUs (Intel Xeon).", "Our DFT code, HSE06 single point (12 atoms, 64 k-points): 36 s on 16 vCPUs (Intel Xeon).", "Our DFT code, r²SCAN single point with band energies (12 atoms, 108 k-points, bands at 4 k-points): 10 s on 4 vCPUs (Intel Xeon).", "Our DFT code, r²SCAN DFPT Γ-point phonons, permittivity and Born charges with their ground state (12 atoms, 72 k-points, further k-points of its own for the field's response): 27 s on 16 vCPUs (AMD EPYC).", "pydefect, finite-size charge corrections, 18 runs: 2 to 3 s each on 4 vCPUs, summing to 43 s.", "Its runs, timed or not, include those on the perfect crystal, and the semilocal search for the defect's structures."]}}